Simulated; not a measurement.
{"formula": "SrCrSn2F8", "space_group": "Pmmm", "property": "refractive index and optical absorption", "method": {"name": "r²SCAN+U by independent particles, moved to HSE06's gap, without excitons, local fields, phonons or spin–orbit coupling", "program": "dft", "known_error": "We have no test on magnets, and in our tests on 54 other crystals with direct gaps over 1.2 eV, it missed the refractive index measured below the gap by 3% on average."}, "notes": ["In a magnet one shift for all transitions is crude, and those within an ion's own shell, which colour many such crystals, are missing.", "The onsets share the error of HSE06's gap. In our tests on 44 magnetic insulators of 3d metals, HSE06 missed the measured gap, mostly an edge of absorption, by 0.7 eV on average, and was usually too wide.", "The remaining notes are on the crystal's structure and ground state.", "In our tests on five chlorides and bromides, the gap in r²SCAN with a U was up to 1.5 eV too narrow. We have tested no fluoride, whose gap may be several eV too narrow.", "r²SCAN+U can choose the wrong magnetic order, or give one to a crystal that really has none."], "values": {"refractive_index_at_long_wavelengths": 1.71, "electronic_permittivity": 2.93, "refractive_index_at_589_nm": 1.74, "refractive_index_at_589_nm_by_polarisation": {"along a": 1.76, "along b": 1.74, "along c": 1.74}, "birefringence_at_long_wavelengths": 0.011, "birefringence_at_589_nm": 0.019, "abbe_number": 30, "onset_of_direct_absorption_at_1_per_μm_eV": 4.04, "onset_above_band_gap_eV": 0.4, "onset_of_direct_absorption_at_10_per_μm_eV": 5.16, "direct_absorption_at_589_nm_per_μm": 0, "efficiency_of_an_ideal_solar_cell_0.5_μm_thick_by_direct_absorption_percent": 0.1}, "structure": {"cell": {"a": 4.204, "b": 5.723, "c": 7.673}, "sites": [["Sr", "1a", 0, 0, 0], ["Cr", "1c", 0, 0, 0.5], ["Sn", "2t", 0.5, 0.5, 0.2668], ["F", "2o", 0.5, 0.2312, 0], ["F", "2p", 0.5, 0.2568, 0.5], ["F", "4u", 0, 0.2297, 0.2915]], "relaxed_in": "r²SCAN+U (U = 1 eV on Cr)", "starting_structure": "a calculated one from the Alexandria database"}, "ground_state": {"method": "r²SCAN+U", "program": "dft", "energy_above_hull_meV_per_atom": 163, "magnetic_order": "antiferromagnetic"}, "notes_on_the_results": {"notes": ["Every transition is moved up by 1.44 eV, which makes the least direct gap 3.65 eV, as in HSE06. That is also its band gap.", "The transition across r²SCAN+U's least direct gap is forbidden or nearly so: its Kane energy 2|p|²/m is under 0.01 eV. The first transition at that point whose mean Kane energy is 1 eV or more lies 1.91 eV higher.", "Direct absorption that is under 1 per μm, but can still matter in a thick piece, begins at the least direct gap of 3.65 eV.", "Some polarisation reaches 1 per μm at 4.02 eV, and at 4.37 eV all of them do, a spread of 0.35 eV. By axis, it is first reached at 4.37 eV along a, 4.02 eV along b and 4.02 eV along c. In between, the strongest absorption falls back to 1.3 per μm, at 4.23 eV.", "Up to 11 eV, the mean ε₂, smoothed by 0.1 eV, has peaks of 0.69 at 5.2 eV, 2.9 at 6.3 eV and 3.3 at 9.3 eV."]}, "run_times": {"this_property": ["HSE06 single point with band energies (24 atoms, 45 k-points, bands at 5 k-points, spin-polarised): 72 s on 16 vCPUs (AMD EPYC).", "r²SCAN+U single point with independent-particle optics (24 atoms, 112 k-points, 28-point k-mesh for the optics, 205 bands, k·p interpolation between the k-points, spin-polarised): 79 s on 16 vCPUs (AMD EPYC).", "r²SCAN+U single point with independent-particle optics (24 atoms, 112 k-points, 1 k-point for the optics, 56 empty bands, spin-polarised): 34 s on 16 vCPUs (AMD EPYC).", "Together these used 49 vCPU-minutes."]}}